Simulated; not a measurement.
{"series": "Wet etching by H₂O₂, as an oxidant, with 3 further water molecules: Ge–H, with OH or SiH₃ on the centre", "what_changes": "the number of SiH₃ groups on the centre", "about": "These values are gathered from the members' own records, and the series may have further members that aren't given here. A pair of members is compared in the methods that have both. The methods disagree on it if two put it in opposite orders, each by more than any stated margin, and it's otherwise too close to tell if one is within that margin. Signs are counted likewise. A percentage is null where the mean size is within the margin. Agreement between methods doesn't show that they're right.", "quantities": [{"quantity": "the free-energy barrier at 25 °C, in kJ/mol, as the largest rise from the separate reactants, their complex or an intermediate", "methods_and_checks": ["Each cluster is a free molecule, whose name gives the bond that breaks after a dash, or as atoms 1 and 2 of its SMILES, and one step's rate isn't a film's etch rate. The functionals' values are def2-TZVPD single points by PySCF 2.15.1, in SMD water unless another continuum is named, on B3LYP-D4's structures, which a learned potential proposed, and with B3LYP-D4's vibrations. Any CCSD(T) is Psi4 1.11's DLPNO, with MP2's correction to the basis limit and ωB97M-V's solvation. The separate reactants are the cluster alone, and the etchant with its waters, each at 1 mol/L but for water, which is pure. Every method's barrier is along the path whose top is the lowest found by ωB97M-V, though it may start from a minimum beside that path, and every method's highest free energy is on that same path, which needn't be the lowest by the other methods. These calculations missed their check against measurements. ωB97M-V's barriers are 13 kJ/mol (17%) off on average for molecules in water, and order 49 of 53 clearly different pairs rightly, but its differences are about as far off as the measured ones are large. Against films' etch rates it's 27 kJ/mol (30%) off for Si, Ge and their compounds, and 44 (54%) too low for metals' oxides. It orders only 24 of 35 clear pairs of films rightly, and wrongly makes nitride faster than silica in dilute HF, and Ge slower than Si in H₂O₂.", "In our oxidations by peroxides, ωB97M-V is on average 14 kJ/mol (about 12% of the barrier) above CCSD(T) at 100 highest saddles whose O–O is over 1.7 Å, by up to 49, but on average level with it at 292 shorter ones. So a barrier with a long O–O is probably too high, and its choice between two mechanisms with unlike O–O lengths is unreliable.", "The products' complex is the lowest oxidised form that was found, which may lie further steps beyond the last saddle."], "members": [{"member": "Ge(OH)₃–H", "note": "Oxidation in several steps.", "ωB97M-V": 139.9, "PBE0-D3(BJ)": 124.7, "r²SCAN-D4": 91.9, "LC-ωPBE-D3(BJ)": 164.1, "ωB97M-V in C-PCM": 134.7}, {"member": "Ge(SiH₃)(OH)₂–H", "note": "Oxidation in several steps.", "ωB97M-V": 148.6, "PBE0-D3(BJ)": 133.5, "LC-ωPBE-D3(BJ)": 170.2, "ωB97M-V in C-PCM": 147.3}, {"member": "Ge(SiH₃)₂(OH)–H", "note": "Oxidation in several steps.", "ωB97M-V": 151.7, "LC-ωPBE-D3(BJ)": 173.7, "ωB97M-V in C-PCM": 155.0}, {"member": "Ge(SiH₃)₃–H", "note": "Oxidation in one step. Its record lists a doubt.", "ωB97M-V": 161.7, "PBE0-D3(BJ)": 125.0, "r²SCAN-D4": 86.3, "LC-ωPBE-D3(BJ)": 183.8, "ωB97M-V in C-PCM": 166.6}]}, {"quantity": "the path's highest free energy above the separate reactants at 25 °C, in kJ/mol", "methods_and_checks": ["Each cluster is a free molecule, whose name gives the bond that breaks after a dash, or as atoms 1 and 2 of its SMILES, and one step's rate isn't a film's etch rate. The functionals' values are def2-TZVPD single points by PySCF 2.15.1, in SMD water unless another continuum is named, on B3LYP-D4's structures, which a learned potential proposed, and with B3LYP-D4's vibrations. Any CCSD(T) is Psi4 1.11's DLPNO, with MP2's correction to the basis limit and ωB97M-V's solvation. The separate reactants are the cluster alone, and the etchant with its waters, each at 1 mol/L but for water, which is pure. Every method's barrier is along the path whose top is the lowest found by ωB97M-V, though it may start from a minimum beside that path, and every method's highest free energy is on that same path, which needn't be the lowest by the other methods. These calculations missed their check against measurements. ωB97M-V's barriers are 13 kJ/mol (17%) off on average for molecules in water, and order 49 of 53 clearly different pairs rightly, but its differences are about as far off as the measured ones are large. Against films' etch rates it's 27 kJ/mol (30%) off for Si, Ge and their compounds, and 44 (54%) too low for metals' oxides. It orders only 24 of 35 clear pairs of films rightly, and wrongly makes nitride faster than silica in dilute HF, and Ge slower than Si in H₂O₂.", "In our oxidations by peroxides, ωB97M-V is on average 14 kJ/mol (about 12% of the barrier) above CCSD(T) at 100 highest saddles whose O–O is over 1.7 Å, by up to 49, but on average level with it at 292 shorter ones. So a barrier with a long O–O is probably too high, and its choice between two mechanisms with unlike O–O lengths is unreliable.", "The products' complex is the lowest oxidised form that was found, which may lie further steps beyond the last saddle."], "members": [{"member": "Ge(OH)₃–H", "ωB97M-V": 139.9, "PBE0-D3(BJ)": 124.7, "r²SCAN-D4": 91.9, "LC-ωPBE-D3(BJ)": 164.1, "ωB97M-V in C-PCM": 134.7}, {"member": "Ge(SiH₃)(OH)₂–H", "ωB97M-V": 148.6, "PBE0-D3(BJ)": 133.5, "LC-ωPBE-D3(BJ)": 170.2, "ωB97M-V in C-PCM": 147.3}, {"member": "Ge(SiH₃)₂(OH)–H", "ωB97M-V": 151.7, "LC-ωPBE-D3(BJ)": 173.7, "ωB97M-V in C-PCM": 155.0}, {"member": "Ge(SiH₃)₃–H", "ωB97M-V": 161.7, "PBE0-D3(BJ)": 125.0, "r²SCAN-D4": 86.3, "LC-ωPBE-D3(BJ)": 183.8, "ωB97M-V in C-PCM": 166.6}]}, {"quantity": "the free energy of the whole reaction with the neutral reagent, between separate molecules with no explicit water at 25 °C, in kJ/mol", "methods_and_checks": ["Each cluster is a free molecule, whose name gives the bond that breaks after a dash, or as atoms 1 and 2 of its SMILES, and one step's rate isn't a film's etch rate. The functionals' values are def2-TZVPD single points by PySCF 2.15.1, in SMD water unless another continuum is named, on B3LYP-D4's structures, which a learned potential proposed, and with B3LYP-D4's vibrations. Any CCSD(T) is Psi4 1.11's DLPNO, with MP2's correction to the basis limit and ωB97M-V's solvation. The separate reactants are the cluster alone, and the etchant with its waters, each at 1 mol/L but for water, which is pure.", "Against eight measured equilibria, ωB97M-V's net reactions are 28 kJ/mol (109%) too favourable for the four in which HF replaces a borate's OH, and 6 (47%) off on average for the rest."], "members": [{"member": "Ge(OH)₃–H", "ωB97M-V": -372.4, "PBE0-D3(BJ)": -368.6, "r²SCAN-D4": -371.7, "LC-ωPBE-D3(BJ)": -374.5, "CCSD(T)": -384.4, "ωB97M-V in C-PCM": -370.6}, {"member": "Ge(SiH₃)(OH)₂–H", "ωB97M-V": -381.6, "PBE0-D3(BJ)": -377.8, "r²SCAN-D4": -381.9, "LC-ωPBE-D3(BJ)": -382.1, "CCSD(T)": -393.2, "ωB97M-V in C-PCM": -377.0}, {"member": "Ge(SiH₃)₂(OH)–H", "ωB97M-V": -372.8, "PBE0-D3(BJ)": -366.6, "r²SCAN-D4": -369.2, "LC-ωPBE-D3(BJ)": -372.8, "CCSD(T)": -382.7, "ωB97M-V in C-PCM": -368.2}, {"member": "Ge(SiH₃)₃–H", "ωB97M-V": -340.3, "PBE0-D3(BJ)": -335.9, "r²SCAN-D4": -337.1, "LC-ωPBE-D3(BJ)": -340.2, "CCSD(T)": -348.8, "ωB97M-V in C-PCM": -334.3}], "agreement": {"margin": 4.0, "all methods": {"on_each_member's_sign": {"agree": 4, "disagree": 0}, "on_each_pair's_order": {"agree": 5, "disagree": 0, "too_close_to_tell": 1}}, "PBE0-D3(BJ) against ωB97M-V": {"on_each_member's_sign": {"agree": 4, "disagree": 0}, "on_each_pair's_order": {"agree": 5, "disagree": 0, "too_close_to_tell": 1}, "mean_difference": 4.55, "mean_absolute_difference_as_percent_of_the_mean_size": 1.2, "mean_absolute_difference_in_changes_between_members_as_percent_of_their_mean_size": 6.3}, "r²SCAN-D4 against ωB97M-V": {"on_each_member's_sign": {"agree": 4, "disagree": 0}, "on_each_pair's_order": {"agree": 5, "disagree": 0, "too_close_to_tell": 1}, "mean_difference": 1.8, "mean_absolute_difference_as_percent_of_the_mean_size": 0.5, "mean_absolute_difference_in_changes_between_members_as_percent_of_their_mean_size": 11.4}, "LC-ωPBE-D3(BJ) against ωB97M-V": {"on_each_member's_sign": {"agree": 4, "disagree": 0}, "on_each_pair's_order": {"agree": 5, "disagree": 0, "too_close_to_tell": 1}, "mean_difference": -0.625, "mean_absolute_difference_as_percent_of_the_mean_size": 0.2, "mean_absolute_difference_in_changes_between_members_as_percent_of_their_mean_size": 5.7}, "CCSD(T) against ωB97M-V": {"on_each_member's_sign": {"agree": 4, "disagree": 0}, "on_each_pair's_order": {"agree": 5, "disagree": 0, "too_close_to_tell": 1}, "mean_difference": -10.5, "mean_absolute_difference_as_percent_of_the_mean_size": 2.9, "mean_absolute_difference_in_changes_between_members_as_percent_of_their_mean_size": 9.8}, "ωB97M-V in C-PCM against ωB97M-V": {"on_each_member's_sign": {"agree": 4, "disagree": 0}, "on_each_pair's_order": {"agree": 5, "disagree": 0, "too_close_to_tell": 1}, "mean_difference": 4.25, "mean_absolute_difference_as_percent_of_the_mean_size": 1.2, "mean_absolute_difference_in_changes_between_members_as_percent_of_their_mean_size": 10.1}}}]}